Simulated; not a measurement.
{"formula": "Ni3N", "space_group": "P6_322", "property": "thermal expansion", "method": {"name": "the quasi-harmonic approximation to first order (Grüneisen's relation), by finite displacements in r²SCAN", "program": "The DFT code for the forces and stresses, with our own scripts for the phonons and their sums", "known_error": "In our test of r²SCAN on 24 metals, mostly elements, the mean coefficient near 300 K was typically 10% from the measured one, and nine in ten were within 27%, while along an axis r²SCAN and PBEsol differed by up to 7 × 10⁻⁶/K in seven metals, and by 17 in a layered one."}, "notes": ["The phonons are frozen waves at 2 special wavevectors, in supercells of up to 16 atoms, with the crystal pulled and pushed by up to 0.8%.", "The modes and the stiffness are kept as at 0 K, so above 300 K a real crystal's coefficient usually rises further than these do.", "The full quasi-harmonic approximation, which lets the crystal soften as it swells, is no surer than the first order. Here the full approximation takes each frequency as a straight line in the strain. In our test on seven cubic crystals, a fifth to a third of its rise over the first-order value came from that simplification.", "In our test, a finer set of wavevectors typically moved the Grüneisen parameter of a group of modes by under 0.1, but by up to 0.4, and its mean frequency by up to 6%.", "The listed modes are at the volume of 0 K, and their Grüneisen parameters are for pressure from all sides. A single mode's is less sure than a group's, above all at a low frequency.", "In a metal the axes are much less sure than their mean.", "Left out are defects, melting and other changes of phase, and any anharmonicity beyond the modes' shift with strain.", "In our test the first-order coefficient in plain r²SCAN was 15% too low for Ti, and 11% for Cu.", "A mean coefficient is over the directions, and at one temperature unless a range is named. The bulk moduli are Reuss's bound. Those at 0 and 300 K are the static lattice's at those temperatures' volumes, so they have only the softening that comes from swelling. The modes are grouped by frequency, and their Grüneisen parameters are weighted by heat capacity. Those, the thermal pressures and any compliances are at the volume of 0 K with zero-point motion, and the mean coefficient is the thermal pressure over three times the modulus there."], "values": {"mean_linear_expansion_at_300_K_1e-6_per_K": 9.7, "expansion_by_axis_at_300_K_1e-6_per_K": {"a": 9.2, "b": 9.2, "c": 10.8}, "thermal_pressure_by_axis_at_300_K_MPa_per_K": {"a": 6.2, "b": 6.2, "c": 6.3}, "compliances_at_0_K_per_TPa": {"S11 + S12": 3.61, "S13": -2.06, "S33": 5.73}, "mean_linear_expansion_by_temperature_1e-6_per_K": {"100 K": 5.0, "200 K": 8.3, "300 K": 9.7, "400 K": 10.5, "500 K": 10.9, "700 K": 11.3, "1000 K": 11.7, "1300 K": 12.0}, "mean_linear_expansion_from_300_to_1000_K_1e-6_per_K": 11.1, "fully_quasi_harmonic_expansion_at_300_K_1e-6_per_K": 10.3, "electrons_part_of_expansion_1e-6_per_K": 0.2, "mean_gruneisen_parameter_at_300_K": 1.7, "mean_frequency_by_third_of_the_modes_cm-1": {"lowest": 135, "middle": 207, "highest": 502}, "gruneisen_parameter_by_third_of_the_modes": {"lowest": 1.4, "middle": 2.1, "highest": 1.6}, "part_of_mean_expansion_by_third_of_the_modes_1e-6_per_K": {"lowest": 3.1, "middle": 4.3, "highest": 2.2}, "thermal_pressure_at_300_K_MPa_per_K": 6.2, "zero_point_swelling_percent_of_volume": 0.67, "volume_at_300_K_Å3_per_atom": 9.71, "density_at_300_K_g_per_cm3": 8.12, "static_bulk_modulus_GPa": 219, "bulk_modulus_at_0_K_GPa": 212, "bulk_modulus_at_300_K_GPa": 207, "heat_capacity_at_constant_pressure_at_300_K_J_per_K_mol_atoms": 21.6, "specific_heat_at_300_K_J_per_g_K": 0.455, "electrons_part_of_heat_capacity_J_per_K_mol_atoms": 0.4, "calculated_wavevectors": [{"at": "A", "percent_of_zone": 50.0, "modes_as_cm-1_and_gruneisen_parameter": [[97, 1.2], [97, 1.2], [120, 0.9], [120, 0.9], [147, 2.0], [147, 2.0], [175, 2.71], [175, 2.71], [196, 1.81], [196, 1.81], [204, 2.3], [204, 2.3], [211, 1.46], [211, 1.46], [229, 2.06], [229, 2.06], [276, 1.36], [276, 1.36], [558, 1.73], [558, 1.73], [582, 1.49], [582, 1.49], [583, 1.47], [583, 1.47]]}, {"at": "L", "percent_of_zone": 50.0, "modes_as_cm-1_and_gruneisen_parameter": [[116, 1.4], [116, 1.4], [140, 1.9], [140, 1.9], [145, 1.2], [145, 1.2], [149, 1.4], [149, 1.4], [165, 1.5], [165, 1.5], [200, 2.21], [200, 2.21], [215, 1.81], [215, 1.81], [227, 2.21], [227, 2.21], [302, 1.7], [302, 1.7], [530, 1.69], [530, 1.69], [569, 1.57], [569, 1.57], [614, 1.37], [614, 1.37]]}]}, "measured": ["Measured on Ni3N (hexagonal, P6322): density 7.66 g/cm³.", "Measured on Ni3N (hexagonal, P6322): linear thermal expansion coefficient 13 10⁻⁶/K."], "structure": {"cell": {"a": 4.574, "c": 4.238}, "sites": [["Ni", "6g", 0.329, 0, 0], ["N", "2c", "1/3", "2/3", 0.25]], "relaxed_in": "r²SCAN", "starting_structure": "a calculated one from the Materials Project"}, "ground_state": {"method": "r²SCAN", "program": "dft", "energy_above_hull_meV_per_atom": 31, "magnetic_order": "none"}, "notes_on_the_results": {"notes": ["The wavevectors were chosen by the learned potentials PET-OMAD and PET-MAD, which give 9.1 and 9.2 × 10⁻⁶/K for the mean coefficient at 300 K, on structures that the potentials relaxed and DFT didn't. In our tests such a set typically missed a denser one's mean coefficient by 1%, and one time in ten by 4%, and an axis by three times as much.", "No mode at these wavevectors has a negative Grüneisen parameter.", "In DFT the crystal has no imaginary mode at the wavevectors that were calculated for these numbers, near the volume that zero-point motion gives it. The electrons are smeared by 0.25 eV, which can hide an instability that comes from states near the Fermi level. The crystal is stable throughout the zone in the learned potentials PET-OMAD, PET-MAD and PET-OMat, on structures that the potentials relaxed and DFT didn't.", "A separate calculation of its harmonic spectrum, by frozen waves, found no imaginary mode at its own wavevectors."]}, "run_times": {"this_property": ["The learned potential PET-OMAD, relaxation, and quasi-harmonic phonons in supercells (8-atom unit cell): 38 s on 4 vCPUs (AMD EPYC).", "The learned potential PET-MAD, relaxation, and quasi-harmonic phonons in supercells (8-atom unit cell): 51 s on 4 vCPUs (AMD EPYC).", "The learned potential PET-OMat, relaxation, and quasi-harmonic phonons in supercells (8-atom unit cell): 38 s on 4 vCPUs (AMD EPYC).", "r²SCAN single point, 12 runs (8 atoms, 1,452 k-points): 26 to 50 s each on 4 vCPUs (Intel Xeon), summing to 7.8 min.", "r²SCAN single point, 32 runs (16 atoms): from 11 s to 56 s (both of those: 210 k-points) on 16 vCPUs, summing to 15 min.", "Together these used 4.7 vCPU-hours."]}}